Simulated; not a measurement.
{"formula": "WS2", "space_group": "P6_3/mmc", "property": "Seebeck coefficient against doping and temperature", "of": {"carriers": "holes"}, "method": {"name": "Boltzmann equation at a constant relaxation time, on r²SCAN's bands with spin–orbit coupling and without rVV10", "program": "The DFT code and BoltzTraP2 26.3.1", "known_error": "In our only tests with gaps over 1 eV in r²SCAN, on three oxides and TiCoSb, whose gaps reach 2.2 eV, it fell short of all 14 measured coefficients, typically by a third. Our checks add no k-points between the lines that a note describes, so a value can occasionally be off by several times what they show, above all where many bands cross near an edge, as in a supercell."}, "notes": ["Each mass is that of one parabolic band with as many holes and the same conductivity or Seebeck coefficient. Those are of the holes alone, and count the undoped crystal's own among them.", "The values without an axis are for grains of all orientations side by side.", "While one sign of carrier conducts, the coefficient depends on how the relaxation time changes with energy, and not on its length. The second set of values has scattering in proportion to the density of states, which in doped crystals missed measurements by more, nearly always falling short, and sometimes had the wrong sign.", "Doping only moves the Fermi level in the static crystal's bands, which is crude at 10²¹ per cm³. Phonon drag and polarons are left out, and whether the crystal can be so doped or so heated isn't calculated.", "The remaining notes are on the crystal's structure and ground state.", "The gap in r²SCAN+rVV10 is typically 20 to 30% too narrow, by our tests."], "caution": "Some of these results are doubtful; see the notes after them.", "values": {"net_doping_per_cm3": [1e+18, 1e+19, 1e+20, 1e+21], "seebeck_coefficient_microvolt_per_K": {"300 K": [441, 248, 88, 32], "600 K": [532, 336, 155, 59], "900 K": [553, 392, 205, 84]}, "seebeck_coefficient_with_scattering_by_density_of_states_microvolt_per_K": {"300 K": [396, 205, 59, -11], "600 K": [484, 289, 114, 2], "900 K": [528, 338, 153, 16]}, "seebeck_coefficient_by_axis_microvolt_per_K": {"a": {"300 K": [441, 248, 89, 37], "600 K": [532, 335, 154, 66], "900 K": [551, 392, 205, 92]}, "c": {"300 K": [441, 248, 87, null], "600 K": [534, 338, 157, 40], "900 K": [557, 391, 203, 62]}}, "conductivity_over_relaxation_time_1e18_per_ohm_m_s": {"300 K": [0.042, 0.42, 4.1, 37], "600 K": [0.041, 0.41, 4.1, 37], "900 K": [0.042, 0.4, 4.0, 36]}, "conductivity_over_relaxation_time_by_axis_1e18_per_ohm_m_s": {"a": {"300 K": [0.045, 0.45, 4.4, 40], "600 K": [0.044, 0.44, 4.3, 40], "900 K": [0.045, 0.43, 4.2, 40]}, "c": {"300 K": [0.037, 0.37, 3.6, null], "600 K": [0.036, 0.36, 3.6, 30], "900 K": [0.037, 0.36, 3.5, 28]}}, "undoped_seebeck_coefficient_microvolt_per_K": {"600 K": -114, "900 K": -73}, "undoped_seebeck_coefficient_with_scattering_by_density_of_states_microvolt_per_K": {"600 K": 662, "900 K": 484}, "undoped_seebeck_coefficient_by_axis_microvolt_per_K": {"a": {"600 K": -116, "900 K": -99}, "c": {"600 K": null, "900 K": null}}, "undoped_conductivity_over_relaxation_time_1e18_per_ohm_m_s": {"600 K": 0.00019, "900 K": 0.012}, "undoped_conductivity_over_relaxation_time_by_axis_1e18_per_ohm_m_s": {"a": {"600 K": 0.0002, "900 K": 0.013}, "c": {"600 K": 0.00016, "900 K": 0.01}}, "undoped_carriers_of_each_sign_per_cm3": {"600 K": 2200000000000000.0, "900 K": 1.5e+17}, "fermi_level_below_the_valence_band_top_eV": {"300 K": [-0.07, 0.0, 0.11, 0.48], "600 K": [-0.19, -0.07, 0.09, 0.47], "900 K": [-0.33, -0.15, 0.06, 0.45]}, "conductivity_mass_in_electron_masses": {"300 K": [0.67, 0.67, 0.69, 0.76], "600 K": [0.68, 0.68, 0.7, 0.77], "900 K": [0.7, 0.7, 0.71, 0.78]}, "seebeck_mass_in_electron_masses": {"300 K": [0.66, 0.67, 0.67, 1.1], "600 K": [0.68, 0.68, 0.69, 1.0], "900 K": [0.7, 0.7, 0.72, 0.98]}, "highest_power_factor_over_relaxation_time_1e10_W_per_m_K2_s": {"300 K": 3.8, "600 K": 13, "900 K": 25}, "doping_at_that_power_factor_per_cm3": {"300 K": 1e+21, "600 K": 1e+21, "900 K": 1e+21}, "seebeck_coefficient_at_that_power_factor_microvolt_per_K": {"300 K": 32, "600 K": 59, "900 K": 84}, "with_a_coefficient_of_at_least_100_microvolt_per_K": {"highest_power_factor_over_relaxation_time_1e10_W_per_m_K2_s": {"300 K": 3.4, "600 K": 10, "900 K": 22}, "doping_at_that_power_factor_per_cm3": {"300 K": 5e+19, "600 K": 2e+20, "900 K": 6e+20}, "seebeck_coefficient_at_that_power_factor_microvolt_per_K": {"300 K": 131, "600 K": 121, "900 K": 100}}, "gap_of_these_bands_eV": 1.1}, "structure": {"cell": {"a": 3.17, "c": 12.492}, "sites": [["W", "2c", "1/3", "2/3", 0.25], ["S", "4f", "1/3", "2/3", 0.6249]], "relaxed_in": "r²SCAN+rVV10", "starting_structure": "a measured one from the Crystallography Open Database"}, "ground_state": {"method": "r²SCAN+rVV10", "program": "dft", "energy_above_hull_meV_per_atom": 0, "magnetic_order": "none"}, "notes_on_the_results": {"notes": ["The undoped crystal's own electrons and holes change the coefficient by 10 μV/K or more up to 10¹⁸ per cm³ at 900 K, and the second set's often at heavier doping and lower temperature too. Those values hang on the gap, and on giving electrons and holes the same relaxation time. r²SCAN usually makes a gap too narrow. HSE06 gives these bands a gap of 1.51 eV.", "The bands have a gap of 1.10 eV, against a gap of 1.15 eV without spin–orbit coupling.", "The sums count the calculated bands' states within 1.2 eV of the band edges, with BoltzTraP2's limit on the Fermi function's argument (fd._FD_XMAX) set to 60. For the second set, our script finds the mean squared velocity at each energy in bins of 0.005 meV, on up to eight randomly shifted k-meshes.", "BoltzTraP2 interpolated the bands from 300 k-points that symmetry leaves distinct, and misses further points near the edges by about 1 meV. The crystal's lattice planes lie up to 12.5 Å apart, so each k-point near a band edge was put on a line of 12 across the zone, at right angles to those planes. As a check, the sums were repeated with lines of half as many, and with a Fourier series that is smoother from one line to the next, each time with other random shifts. That changes the given tables of Seebeck coefficients and conductivities by 5% or less, with a coefficient's size taken as at least 86 μV/K and at most 500. Any that it changes by over 5%, or doesn't give, is null, as is an axis's coefficient wherever its conductivity is. So is any mass or power factor that rests on one, or itself changes by over 10%, or whose best doping isn't settled.", "The undoped values hang on the gap, and the coefficient above all on the assumption that electrons and holes have the same relaxation time. At 600 and 900 K the two sets disagree even in its sign, so the bands alone don't settle it. At 600 K they hold only for a perfect crystal, since a real one's defects can outnumber so few carriers. At 300 K so few carriers cross the gap that they aren't given.", "The highest power factor is sought among the dopings of 10¹⁷ to 10²¹ per cm³ that give the coefficient the carriers' own sign, and leave the Fermi level within 0.5 eV of the gap. At 300, 600 and 900 K it is still rising at one of those limits. At 300, 600 and 900 K its coefficient is under 100 μV/K in size, so the carriers' own conduction of heat would leave a poor thermoelectric."]}, "run_times": {"this_property": ["r²SCAN single point, 2 runs (6 atoms): 3 s (98 k-points) and 3 s (432 k-points) on 4 vCPUs (AMD EPYC).", "r²SCAN single point with band energies, 3 runs (6 atoms, 98 k-points): from 2 s (bands at 21 k-points) to 6 s (bands at 79 k-points) on 4 vCPUs (AMD EPYC), summing to 11 s.", "r²SCAN+SOC single point with band energies, 3 runs (6 atoms, 98 k-points): from 37 s (bands at 20 k-points) to 2.0 min (bands at 186 k-points) on 4 vCPUs (Intel Xeon), summing to 3.5 min.", "r²SCAN+SOC single point with band energies (6 atoms, 98 k-points, bands at 98 k-points): 13 s on 16 vCPUs (AMD EPYC).", "BoltzTraP2, band interpolation and Boltzmann transport, 3 runs (6 atoms, 6 bands): from 7 s (300 irreducible k-points) to 12 s (198 irreducible k-points) on 4 vCPUs (AMD EPYC), summing to 30 s.", "Together these used 21 vCPU-minutes."]}}